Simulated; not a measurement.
{"subject": "A step of wet etching: the Si–O bond of SiF₂–O in the ring SiF₂O(SiH₂O)₄, attacked in water by H₃O⁺ (hydrolysis), with 3 further water molecules", "context": "The cluster is a free molecule that stands for one site of SiO₂, with no lattice to hold it. The etchant is met in acid baths. Clusters and etchants are crossed systematically, so this needn't be a workable etch, and one step's rate isn't a film's etch rate.", "cluster_smiles": "F[Si:1]1(F)O[SiH2]O[SiH2]O[SiH2]O[SiH2][O:2]1", "etchant_smiles": "[OH3+:3]", "numbered_atoms": "1 is the centre, 2 leaves it, and 3 or an atom like it attacks. Protons on N, O, S and halogens are free to move, so the names are of the starting forms.", "total_charge": 1, "method": {"search": "A learned potential (OrbMol-v2), with a correction for the solvent that we fitted to DFT, searched at random for the complexes, intermediates and saddles, with protons passing directly or by way of the other molecules. It kept only paths on which the named etchant breaks the named bond, though a water may bind the centre too, and which leave the cluster's other bonds whole. So an attack by another of the molecules, on another bond or on a capping group may be faster. Most of that search ran on a quicker network that we taught to copy the potential, which then refined the lowest. All structures are closed shells, so no path by way of radicals, or of the solid's own electrons and holes, was searched.", "structures_and_vibrations": "B3LYP-D4 in PySCF, in a C-PCM continuum of water with SMD's radii (but at least 2 Å for metals), then converged the lowest candidates, followed each saddle downhill to both its ends by relaxations in short steps, and gave the vibrations, by differences of its forces. Its basis is def2-SVP on H to F, and def2-TZVP on heavier atoms without the main groups' f functions, with diffuse functions on N, chalcogens and halogens. Every structure, vibration and energy here is from DFT or beyond. ", "energies": "Final energies are single points by PySCF, in the def2-TZVPD basis with density fitting, in SMD's continuum of water at 25 °C, with SMD18's radii for Br and I and at least 2 Å for each metal. Elements past Kr have def2's scalar-relativistic core potentials, and there is no other relativity, no spin–orbit coupling and no counterpoise correction. The second continuum is C-PCM, with 1.2 times the van der Waals radii (1.32 Å for H, and at least 2.4 Å for metals) and no surface tensions. The values in a vacuum are on the same structures. There most ions with two or more negative charges don't bind their last electrons, which only the basis holds in. CCSD(T) is a composite estimate of its basis limit in a vacuum, with ωB97M-V's solvation energy added: Hartree–Fock in quadruple zeta, MP2's correlation extrapolated from triple and quadruple zeta (both by PySCF), and Psi4's DLPNO-CCSD(T) less its local MP2 in triple zeta, with its normal cut-offs, but for a tight one on pairs and looser ones on triples. The bases are jun-cc-pV(n+d)Z for H, B to F and Al to Cl, cc-pwCVnZ for the d block, and aug-cc-pwCVnZ less its highest diffuse shell for the heavier p block, with core potentials from Cu on. The d block's outer cores and the heavier p block's d shells are correlated, and other cores are frozen. On 14 small reactions of ours, the local approximation was 0.014 eV (0.6% of their mean size) from canonical CCSD(T) on average, and at most 0.04 eV (3%), and bound every complex a little too weakly.", "charges_and_bond_orders": "Charges, Wiberg's bond orders (both in intrinsic atomic orbitals) and frontier levels are ωB97M-V's in SMD. Atoms are numbered by their lines in that point's own structure, and angles are in degrees.", "free_energies": "A free energy adds to each method's energy the zero-point and thermal terms of a rigid rotor and harmonic oscillator, with Grimme's free-rotor entropy for soft modes, at 1 mol/L. Each state is the lowest arrangement that was found for it, with no symmetry number or entropy of conformers, so values are for one bond. Changes of conformer and of hydrogen bonds, the moves of protons away from an intermediate's centre or within the reactants' and products' complexes, and a metal's uptake of water are all taken to be fast.", "barriers_and_rates": "The barrier is the largest rise in free energy along the path, from the separate reactants, their complex, or any intermediate that is reached before that rise's top. B3LYP-D4, with estimated thermal terms, judges which minima off the path are so reached. But where such a minimum seemed deep enough to raise the barrier, and its way in lay within about 30 kJ/mol of that top, ωB97M-V at 25 °C settles it for all methods. Every method's barrier is along the path that is lowest by ωB97M-V, which needn't be its own lowest. Rates are Eyring's, with no tunnelling or recrossing. The continuum is that of pure water at 25 °C at every temperature, which is a rough stand-in for a hot or concentrated bath, and its own entropy is counted in the energy. Bringing molecules together costs a gas's entropy here, so a barrier from the separate reactants probably grows too fast with temperature, by roughly 15 kJ/mol in 100 K, and these rates give no reliable activation energy."}, "known_errors": "These calculations missed their check against measurements, in every method. On 31 measured rates of molecules in water, ωB97M-V's barriers are 13 kJ/mol (17%) off on average, which is over a hundredfold in rate. It orders 49 of 53 clearly different pairs of molecules' rates rightly, but its differences are about as far off as the measured ones are large. Against 19 etch rates of Si, Ge and their compounds, each taken as one site's barrier, it's 27 kJ/mol (30%) off, and orders only 16 of 21 clear pairs rightly, so it doesn't predict selectivities. Its 22 activation energies are 30 kJ/mol (51%) too low on average. No molecule tested an oxidation, fluoride's attack on Si, or any bond of Si or Ge but Si–O, and nothing tested HfO₂, ZrO₂, a low-k film or any III–V compound but AlN. For Si–O bonds, ωB97M-V's barriers are 13 kJ/mol (19%) too high on average for four methylsiloxanes with H₃O⁺ and OH⁻, but 30 (30%) too low against six etch rates of silica. H₃O⁺ has to stay beside the bond, and one of its own few waters attacks, so its barrier is probably higher than in a bath. Water's own path also runs in such a bath, so a barrier above water's doesn't mean that this etchant slows the step. In our own tests, three new searches in place of the one, with an earlier and less thorough way of following them up, moved 102 barriers by 4 kJ/mol (6%) on average, 13 of them by over 10, and by at most 26. Converging and vibrating the structures again in a triple-zeta basis on every atom moved 21 smaller cases' barriers by 1.2 kJ/mol (1.4%) on average, and by at most 4. The forces leave out the grid's response. Adding it, on a finer grid, moved 34 structures' free energies by 0.3 kJ/mol on average (0.4% of a typical barrier), and by at most 3.", "separate_reactants": {"about": "The zero of every level is the cluster alone at 1 mol/L, and the etchant together with its waters at 1 mol/L, each in the continuum.", "cluster": {"centre": "Si2", "centre's_charge": 2.08, "centre's_neighbours": [{"atoms": "Si2–O12", "group": "O(Si), which leaves", "length_ang": 1.596, "bond_order": 0.77, "charge": -1.02, "hydrogen_bonds_accepted": 0}, {"atoms": "Si2–F1", "group": "F", "length_ang": 1.593, "bond_order": 0.65, "charge": -0.57, "hydrogen_bonds_accepted": 0, "angle_from_the_leaving_atom": 109}, {"atoms": "Si2–F3", "group": "F", "length_ang": 1.595, "bond_order": 0.64, "charge": -0.57, "hydrogen_bonds_accepted": 0, "angle_from_the_leaving_atom": 110}, {"atoms": "Si2–O4", "group": "O(Si)", "length_ang": 1.593, "bond_order": 0.77, "charge": -1.02, "hydrogen_bonds_accepted": 0, "angle_from_the_leaving_atom": 114}], "highest_filled_eV": -10.875, "lowest_empty_eV": 0.789}, "etchant_with_its_waters": {"molecules": "H₃O⁺ + 3 H₂O", "highest_filled_eV": -12.24, "imaginary_modes_counted_as_real_per_cm": ["30i"]}}, "mechanism": "associative: the centre takes a new group, and the bond breaks afterwards", "lowest_path_found": [{"point": "the reactants' complex", "molecules": "Si₅H₈O₅F₂ + H₃O⁺ + 3 H₂O", "energy_without_thermal_terms_by_ωB97M-V_kJ_per_mol": -30.3, "centre": "Si2", "centre's_charge": 2.07, "centre's_neighbours": [{"atoms": "Si2–O12", "group": "O(Si), which leaves", "length_ang": 1.593, "bond_order": 0.77, "charge": -1.01, "hydrogen_bonds_accepted": 0}, {"atoms": "Si2–F1", "group": "F", "length_ang": 1.597, "bond_order": 0.65, "charge": -0.57, "hydrogen_bonds_accepted": 0, "angle_from_the_leaving_atom": 110}, {"atoms": "Si2–F3", "group": "F", "length_ang": 1.597, "bond_order": 0.64, "charge": -0.57, "hydrogen_bonds_accepted": 0, "angle_from_the_leaving_atom": 109}, {"atoms": "Si2–O4", "group": "O(Si)", "length_ang": 1.588, "bond_order": 0.78, "charge": -1.01, "hydrogen_bonds_accepted": 0, "angle_from_the_leaving_atom": 115}]}, {"point": "saddle 1", "what": "Between the two ends of its descents, Si2–O16 forms.", "unstable_mode_per_cm": "141i", "that_mode_mostly_changes": ["Si2–O16"], "free_energy_at_25_C_kJ_per_mol": {"ωB97M-V": 67.5, "PBE0-D3(BJ)": 70.1, "r²SCAN-D4": 66.7, "LC-ωPBE-D3(BJ)": 71.5, "ωB97M-V in C-PCM": 79.4}, "energy_without_thermal_terms_by_ωB97M-V_kJ_per_mol": -11.7, "centre": "Si2", "centre's_charge": 2.02, "centre's_neighbours": [{"atoms": "Si2–O12", "group": "O(Si), which leaves", "length_ang": 1.634, "bond_order": 0.7, "charge": -1.0, "hydrogen_bonds_accepted": 1}, {"atoms": "Si2–F1", "group": "F", "length_ang": 1.595, "bond_order": 0.65, "charge": -0.56, "hydrogen_bonds_accepted": 0, "angle_from_the_leaving_atom": 116}, {"atoms": "Si2–F3", "group": "F", "length_ang": 1.633, "bond_order": 0.59, "charge": -0.58, "hydrogen_bonds_accepted": 0, "angle_from_the_leaving_atom": 100}, {"atoms": "Si2–O4", "group": "O(Si)", "length_ang": 1.6, "bond_order": 0.76, "charge": -1.01, "hydrogen_bonds_accepted": 0, "angle_from_the_leaving_atom": 118}, {"atoms": "Si2–O16", "group": "OH₂", "length_ang": 2.371, "bond_order": 0.19, "charge": -0.74, "hydrogen_bonds_accepted": 0, "angle_from_the_leaving_atom": 82}]}, {"point": "intermediate 1", "what": "an adduct", "molecules": "Si₅H₁₀O₆F₂ + H₃O⁺ + 2 H₂O", "free_energy_at_25_C_kJ_per_mol": {"ωB97M-V": 58.2, "PBE0-D3(BJ)": 59.6, "r²SCAN-D4": 55.5, "LC-ωPBE-D3(BJ)": 60.0, "ωB97M-V in C-PCM": 72.8}, "energy_without_thermal_terms_by_ωB97M-V_kJ_per_mol": -25.8, "centre": "Si2", "centre's_charge": 1.99, "centre's_neighbours": [{"atoms": "Si2–O12", "group": "O(Si), which leaves", "length_ang": 1.66, "bond_order": 0.66, "charge": -1.0, "hydrogen_bonds_accepted": 1}, {"atoms": "Si2–F1", "group": "F", "length_ang": 1.617, "bond_order": 0.62, "charge": -0.58, "hydrogen_bonds_accepted": 0, "angle_from_the_leaving_atom": 117}, {"atoms": "Si2–F3", "group": "F", "length_ang": 1.675, "bond_order": 0.54, "charge": -0.6, "hydrogen_bonds_accepted": 0, "angle_from_the_leaving_atom": 95}, {"atoms": "Si2–O4", "group": "O(Si)", "length_ang": 1.629, "bond_order": 0.71, "charge": -1.01, "hydrogen_bonds_accepted": 0, "angle_from_the_leaving_atom": 119}, {"atoms": "Si2–O16", "group": "OH₂", "length_ang": 1.932, "bond_order": 0.38, "charge": -0.68, "hydrogen_bonds_accepted": 0, "angle_from_the_leaving_atom": 89}]}, {"point": "saddle 2", "what": "Between the two ends of its descents, H29 moves from O15 to O12.", "unstable_mode_per_cm": "402i", "that_mode_mostly_changes": ["O15–H29", "O12–H29"], "free_energy_at_25_C_kJ_per_mol": {"ωB97M-V": 75.4, "PBE0-D3(BJ)": 72.3, "r²SCAN-D4": 68.0, "LC-ωPBE-D3(BJ)": 70.5, "ωB97M-V in C-PCM": 91.4}, "energy_without_thermal_terms_by_ωB97M-V_kJ_per_mol": 5.4, "centre": "Si2", "centre's_charge": 1.99, "centre's_neighbours": [{"atoms": "Si2–O12", "group": "OH(Si), which leaves", "length_ang": 1.816, "bond_order": 0.47, "charge": -0.9, "hydrogen_bonds_accepted": 0}, {"atoms": "Si2–F1", "group": "F", "length_ang": 1.619, "bond_order": 0.62, "charge": -0.58, "hydrogen_bonds_accepted": 0, "angle_from_the_leaving_atom": 89}, {"atoms": "Si2–F3", "group": "F", "length_ang": 1.669, "bond_order": 0.55, "charge": -0.62, "hydrogen_bonds_accepted": 0, "angle_from_the_leaving_atom": 176}, {"atoms": "Si2–O4", "group": "O(Si)", "length_ang": 1.638, "bond_order": 0.69, "charge": -1.01, "hydrogen_bonds_accepted": 0, "angle_from_the_leaving_atom": 89}, {"atoms": "Si2–O14", "group": "OH₂", "length_ang": 1.715, "bond_order": 0.58, "charge": -0.72, "hydrogen_bonds_accepted": 0, "angle_from_the_leaving_atom": 87}], "other_changing_bonds": [{"atoms": "O12–H29", "length_ang": 1.171, "bond_order": 0.45}, {"atoms": "O15–H29", "length_ang": 1.251, "bond_order": 0.38}]}, {"point": "intermediate 2", "what": "an adduct", "molecules": "Si₅H₁₁O₆F₂⁺ + 3 H₂O", "free_energy_at_25_C_kJ_per_mol": {"ωB97M-V": 74.5, "PBE0-D3(BJ)": 72.5, "r²SCAN-D4": 69.1, "LC-ωPBE-D3(BJ)": 70.4, "ωB97M-V in C-PCM": 88.7}, "energy_without_thermal_terms_by_ωB97M-V_kJ_per_mol": 4.1, "centre": "Si2", "centre's_charge": 2.0, "centre's_neighbours": [{"atoms": "Si2–O12", "group": "OH(Si), which leaves", "length_ang": 1.846, "bond_order": 0.43, "charge": -0.86, "hydrogen_bonds_accepted": 0}, {"atoms": "Si2–F1", "group": "F", "length_ang": 1.615, "bond_order": 0.63, "charge": -0.58, "hydrogen_bonds_accepted": 0, "angle_from_the_leaving_atom": 88}, {"atoms": "Si2–F3", "group": "F", "length_ang": 1.663, "bond_order": 0.55, "charge": -0.61, "hydrogen_bonds_accepted": 0, "angle_from_the_leaving_atom": 176}, {"atoms": "Si2–O4", "group": "O(Si)", "length_ang": 1.635, "bond_order": 0.7, "charge": -1.01, "hydrogen_bonds_accepted": 0, "angle_from_the_leaving_atom": 87}, {"atoms": "Si2–O14", "group": "OH₂", "length_ang": 1.706, "bond_order": 0.59, "charge": -0.72, "hydrogen_bonds_accepted": 0, "angle_from_the_leaving_atom": 87}], "imaginary_modes_counted_as_real_per_cm": ["24i"]}, {"point": "saddle 3", "what": "Between the two ends of its descents, H28 moves from O14 to O16.", "unstable_mode_per_cm": "299i", "that_mode_mostly_changes": ["O14–H28", "O16–H28"], "free_energy_at_25_C_kJ_per_mol": {"ωB97M-V": 77.9, "PBE0-D3(BJ)": 75.8, "r²SCAN-D4": 71.6, "LC-ωPBE-D3(BJ)": 73.1, "ωB97M-V in C-PCM": 90.3}, "energy_without_thermal_terms_by_ωB97M-V_kJ_per_mol": 12.0, "centre": "Si2", "centre's_charge": 1.99, "centre's_neighbours": [{"atoms": "Si2–O12", "group": "OH(Si), which leaves", "length_ang": 1.894, "bond_order": 0.39, "charge": -0.85, "hydrogen_bonds_accepted": 0}, {"atoms": "Si2–F1", "group": "F", "length_ang": 1.665, "bond_order": 0.55, "charge": -0.62, "hydrogen_bonds_accepted": 0, "angle_from_the_leaving_atom": 178}, {"atoms": "Si2–F3", "group": "F", "length_ang": 1.618, "bond_order": 0.62, "charge": -0.58, "hydrogen_bonds_accepted": 0, "angle_from_the_leaving_atom": 87}, {"atoms": "Si2–O4", "group": "O(Si)", "length_ang": 1.638, "bond_order": 0.69, "charge": -1.01, "hydrogen_bonds_accepted": 0, "angle_from_the_leaving_atom": 86}, {"atoms": "Si2–O14", "group": "OH", "length_ang": 1.673, "bond_order": 0.65, "charge": -0.8, "hydrogen_bonds_accepted": 1, "angle_from_the_leaving_atom": 86}], "other_changing_bonds": [{"atoms": "O14–H28", "length_ang": 1.241, "bond_order": 0.38}, {"atoms": "O16–H28", "length_ang": 1.171, "bond_order": 0.45}]}, {"point": "intermediate 3", "what": "an adduct", "molecules": "Si₅H₁₀O₆F₂ + H₃O⁺ + 2 H₂O", "free_energy_at_25_C_kJ_per_mol": {"ωB97M-V": 73.4, "PBE0-D3(BJ)": 71.2, "r²SCAN-D4": 70.2, "LC-ωPBE-D3(BJ)": 71.0, "ωB97M-V in C-PCM": 83.2}, "energy_without_thermal_terms_by_ωB97M-V_kJ_per_mol": -8.2, "centre": "Si2", "centre's_charge": 1.99, "centre's_neighbours": [{"atoms": "Si2–O12", "group": "OH(Si), which leaves", "length_ang": 1.917, "bond_order": 0.37, "charge": -0.83, "hydrogen_bonds_accepted": 0}, {"atoms": "Si2–F1", "group": "F", "length_ang": 1.619, "bond_order": 0.62, "charge": -0.58, "hydrogen_bonds_accepted": 0, "angle_from_the_leaving_atom": 87}, {"atoms": "Si2–F3", "group": "F", "length_ang": 1.667, "bond_order": 0.56, "charge": -0.62, "hydrogen_bonds_accepted": 0, "angle_from_the_leaving_atom": 179}, {"atoms": "Si2–O4", "group": "O(Si)", "length_ang": 1.636, "bond_order": 0.69, "charge": -1.01, "hydrogen_bonds_accepted": 0, "angle_from_the_leaving_atom": 85}, {"atoms": "Si2–O14", "group": "OH", "length_ang": 1.665, "bond_order": 0.69, "charge": -0.85, "hydrogen_bonds_accepted": 1, "angle_from_the_leaving_atom": 85}]}, {"point": "saddle 4", "what": "Between the two ends of its descents, Si2–O12 breaks.", "unstable_mode_per_cm": "132i", "that_mode_mostly_changes": ["Si2–O12"], "free_energy_at_25_C_kJ_per_mol": {"ωB97M-V": 76.8, "PBE0-D3(BJ)": 76.6, "r²SCAN-D4": 74.8, "LC-ωPBE-D3(BJ)": 78.8, "ωB97M-V in C-PCM": 82.6}, "energy_without_thermal_terms_by_ωB97M-V_kJ_per_mol": -1.2, "centre": "Si2", "centre's_charge": 2.03, "centre's_neighbours": [{"atoms": "Si2–O12", "group": "OH(Si), which leaves", "length_ang": 2.308, "bond_order": 0.19, "charge": -0.86, "hydrogen_bonds_accepted": 0}, {"atoms": "Si2–F1", "group": "F", "length_ang": 1.629, "bond_order": 0.6, "charge": -0.6, "hydrogen_bonds_accepted": 0, "angle_from_the_leaving_atom": 177}, {"atoms": "Si2–F3", "group": "F", "length_ang": 1.599, "bond_order": 0.65, "charge": -0.57, "hydrogen_bonds_accepted": 0, "angle_from_the_leaving_atom": 80}, {"atoms": "Si2–O4", "group": "O(Si)", "length_ang": 1.608, "bond_order": 0.73, "charge": -1.01, "hydrogen_bonds_accepted": 0, "angle_from_the_leaving_atom": 80}, {"atoms": "Si2–O13", "group": "OH", "length_ang": 1.642, "bond_order": 0.72, "charge": -0.85, "hydrogen_bonds_accepted": 1, "angle_from_the_leaving_atom": 79}]}, {"point": "the products' complex", "molecules": "Si₅H₁₀O₆F₂ + H₃O⁺ + 2 H₂O", "energy_without_thermal_terms_by_ωB97M-V_kJ_per_mol": -23.8, "centre": "Si2", "centre's_charge": 2.07, "centre's_neighbours": [{"atoms": "Si2–O12", "group": "OH(Si), which leaves", "length_ang": 3.711, "bond_order": 0, "charge": -0.87, "hydrogen_bonds_accepted": 1}, {"atoms": "Si2–F1", "group": "F", "length_ang": 1.596, "bond_order": 0.64, "charge": -0.57, "hydrogen_bonds_accepted": 0}, {"atoms": "Si2–F3", "group": "F", "length_ang": 1.594, "bond_order": 0.65, "charge": -0.57, "hydrogen_bonds_accepted": 0}, {"atoms": "Si2–O4", "group": "O(Si)", "length_ang": 1.596, "bond_order": 0.77, "charge": -1.01, "hydrogen_bonds_accepted": 0}, {"atoms": "Si2–O13", "group": "OH", "length_ang": 1.607, "bond_order": 0.79, "charge": -0.89, "hydrogen_bonds_accepted": 1}]}], "barrier": {"range_over_the_methods_kJ_per_mol": 16.6, "that_range_as_percent_of_ωB97M-V's_barrier": 21, "by_ωB97M-V_it_runs": "from the separate reactants to saddle 3", "its_parts_by_ωB97M-V_kJ_per_mol": {"energy_in_a_vacuum": 19.6, "the_continuum": -7.6, "zero_point_energy": 3.1, "thermal_enthalpy": -5.0, "minus_T_times_entropy": 67.8}, "the_same_rise_by_the_structures'_B3LYP-D4_kJ_per_mol": 77.7}, "rates": [{"celsius": 25, "barrier_by_ωB97M-V_kJ_per_mol": 77.9, "log10_of_the_rate_per_second_with_1_mol_per_L_of_etchant": {"ωB97M-V": -0.9, "PBE0-D3(BJ)": -0.6, "r²SCAN-D4": -0.3, "LC-ωPBE-D3(BJ)": -1.0, "ωB97M-V in C-PCM": -3.2}, "log10_of_the_dilute_rate_constant_from_the_separate_reactants_by_ωB97M-V_L_per_mol_s": -0.9}, {"celsius": 80, "barrier_by_ωB97M-V_kJ_per_mol": 89.8, "log10_of_the_rate_per_second_with_1_mol_per_L_of_etchant": {"ωB97M-V": -0.4, "PBE0-D3(BJ)": -0.3, "r²SCAN-D4": 0.0, "LC-ωPBE-D3(BJ)": -0.6, "ωB97M-V in C-PCM": -2.5}}, {"celsius": 160, "barrier_by_ωB97M-V_kJ_per_mol": 107.1, "log10_of_the_rate_per_second_with_1_mol_per_L_of_etchant": {"ωB97M-V": 0.0, "PBE0-D3(BJ)": 0.1, "r²SCAN-D4": 0.3, "LC-ωPBE-D3(BJ)": -0.2, "ωB97M-V in C-PCM": -1.7}}], "another_path": {"mechanism": "associative: the centre takes a new group, and the bond breaks afterwards", "points": ["the reactants' complex", {"point": "saddle 5", "what": "Between the two ends of its descents, Si2–O14 forms, H27 moves from O14 to O15 and H28 moves from O14 to O16.", "unstable_mode_per_cm": "407i", "that_mode_mostly_changes": ["O14–H28", "O16–H28"], "free_energy_at_25_C_kJ_per_mol": {"ωB97M-V": 78.1, "PBE0-D3(BJ)": 75.0, "r²SCAN-D4": 69.1, "LC-ωPBE-D3(BJ)": 75.9, "ωB97M-V in C-PCM": 106.4}, "energy_without_thermal_terms_by_ωB97M-V_kJ_per_mol": 4.3, "note": "By ωB97M-V, with the thermal terms, it lies under a neighbouring minimum, and so is no barrier from that side.", "centre": "Si2", "centre's_charge": 1.97, "centre's_neighbours": [{"atoms": "Si2–O12", "group": "O(Si), which leaves", "length_ang": 1.644, "bond_order": 0.7, "charge": -1.02, "hydrogen_bonds_accepted": 0}, {"atoms": "Si2–F1", "group": "F", "length_ang": 1.687, "bond_order": 0.53, "charge": -0.62, "hydrogen_bonds_accepted": 0, "angle_from_the_leaving_atom": 94}, {"atoms": "Si2–F3", "group": "F", "length_ang": 1.629, "bond_order": 0.61, "charge": -0.59, "hydrogen_bonds_accepted": 0, "angle_from_the_leaving_atom": 117}, {"atoms": "Si2–O4", "group": "O(Si)", "length_ang": 1.645, "bond_order": 0.68, "charge": -1.02, "hydrogen_bonds_accepted": 0, "angle_from_the_leaving_atom": 121}, {"atoms": "Si2–O14", "group": "OH", "length_ang": 1.879, "bond_order": 0.42, "charge": -0.73, "hydrogen_bonds_accepted": 2, "angle_from_the_leaving_atom": 89}], "other_changing_bonds": [{"atoms": "O14–H27", "length_ang": 1.509, "bond_order": 0.2}, {"atoms": "O14–H28", "length_ang": 1.276, "bond_order": 0.36}, {"atoms": "O15–H27", "length_ang": 1.04, "bond_order": 0.62}, {"atoms": "O16–H28", "length_ang": 1.155, "bond_order": 0.47}], "other_imaginary_modes_counted_as_real_per_cm": ["35i", "8i"]}, {"point": "intermediate 4", "what": "an adduct", "molecules": "Si₅H₉O₆F₂⁻ + 2 H₃O⁺ + H₂O", "free_energy_at_25_C_kJ_per_mol": {"ωB97M-V": 78.4, "PBE0-D3(BJ)": 73.1, "r²SCAN-D4": 70.6, "LC-ωPBE-D3(BJ)": 74.1, "ωB97M-V in C-PCM": 98.2}, "energy_without_thermal_terms_by_ωB97M-V_kJ_per_mol": -3.4, "centre": "Si2", "centre's_charge": 1.97, "centre's_neighbours": [{"atoms": "Si2–O12", "group": "O(Si), which leaves", "length_ang": 1.789, "bond_order": 0.49, "charge": -0.96, "hydrogen_bonds_accepted": 1}, {"atoms": "Si2–F1", "group": "F", "length_ang": 1.635, "bond_order": 0.6, "charge": -0.59, "hydrogen_bonds_accepted": 0, "angle_from_the_leaving_atom": 90}, {"atoms": "Si2–F3", "group": "F", "length_ang": 1.697, "bond_order": 0.52, "charge": -0.64, "hydrogen_bonds_accepted": 0, "angle_from_the_leaving_atom": 177}, {"atoms": "Si2–O4", "group": "O(Si)", "length_ang": 1.652, "bond_order": 0.67, "charge": -1.01, "hydrogen_bonds_accepted": 0, "angle_from_the_leaving_atom": 90}, {"atoms": "Si2–O14", "group": "OH", "length_ang": 1.688, "bond_order": 0.65, "charge": -0.84, "hydrogen_bonds_accepted": 1, "angle_from_the_leaving_atom": 88}], "imaginary_modes_counted_as_real_per_cm": ["21i"]}, {"point": "saddle 6", "what": "Between the two ends of its descents, H32 moves from O15 to O12.", "unstable_mode_per_cm": "457i", "that_mode_mostly_changes": ["O12–H32", "O15–H32"], "free_energy_at_25_C_kJ_per_mol": {"ωB97M-V": 74.1, "PBE0-D3(BJ)": 68.0, "r²SCAN-D4": 65.3, "LC-ωPBE-D3(BJ)": 69.1, "ωB97M-V in C-PCM": 89.7}, "energy_without_thermal_terms_by_ωB97M-V_kJ_per_mol": -3.0, "note": "By ωB97M-V, with the thermal terms, it lies under a neighbouring minimum, and so is no barrier from that side.", "centre": "Si2", "centre's_charge": 1.98, "centre's_neighbours": [{"atoms": "Si2–O12", "group": "O(Si), which leaves", "length_ang": 1.825, "bond_order": 0.45, "charge": -0.92, "hydrogen_bonds_accepted": 1}, {"atoms": "Si2–F1", "group": "F", "length_ang": 1.63, "bond_order": 0.61, "charge": -0.59, "hydrogen_bonds_accepted": 0, "angle_from_the_leaving_atom": 89}, {"atoms": "Si2–F3", "group": "F", "length_ang": 1.687, "bond_order": 0.53, "charge": -0.63, "hydrogen_bonds_accepted": 0, "angle_from_the_leaving_atom": 177}, {"atoms": "Si2–O4", "group": "O(Si)", "length_ang": 1.646, "bond_order": 0.67, "charge": -1.01, "hydrogen_bonds_accepted": 0, "angle_from_the_leaving_atom": 89}, {"atoms": "Si2–O14", "group": "OH", "length_ang": 1.68, "bond_order": 0.66, "charge": -0.84, "hydrogen_bonds_accepted": 1, "angle_from_the_leaving_atom": 87}], "other_changing_bonds": [{"atoms": "O12–H32", "length_ang": 1.223, "bond_order": 0.39}, {"atoms": "O15–H32", "length_ang": 1.191, "bond_order": 0.43}]}, "intermediate 3", "saddle 4", "the products' complex"], "barrier_at_25_C_kJ_per_mol": {"ωB97M-V": 78.4, "PBE0-D3(BJ)": 76.6, "r²SCAN-D4": 74.8, "LC-ωPBE-D3(BJ)": 78.8, "ωB97M-V in C-PCM": 106.4}}, "net_reaction": {"about": "That bond's reaction with the neutral reagent, between separate molecules in the continuum with no explicit water, each at 1 mol/L but for water, which is pure. Against eight measured equilibria, ωB97M-V's net reactions are 28 kJ/mol (109%) too favourable for the four in which HF replaces a borate's OH, and 6 (47%) off on average for the rest.", "smiles": "F[Si]1(F)O[SiH2]O[SiH2]O[SiH2]O[SiH2]O1 + O >> O[SiH2]O[SiH2]O[SiH2]O[SiH2]O[Si](O)(F)F", "free_energy_at_25_C_kJ_per_mol": {"ωB97M-V": 22.4, "PBE0-D3(BJ)": 21.4, "r²SCAN-D4": 19.0, "LC-ωPBE-D3(BJ)": 24.2, "CCSD(T)": 27.0, "ωB97M-V in C-PCM": 23.0}, "energy_without_thermal_terms_by_ωB97M-V_kJ_per_mol": -9.8}, "other_saddles_or_held_points": {"about": "These are the structures' own B3LYP-D4 energies, with no thermal terms, above the reactants' complex. None is on the paths above.", "list": [{"between": ["intermediate 1", "an adduct"], "is_a_saddle": true, "energy_kJ_per_mol": 55.0, "changing_bonds_ang": ["O–H 1.24", "O–H 1.19", "O–H 1.41", "O–H 1.07"]}, {"between": ["intermediate 4", "intermediate 1"], "is_a_saddle": true, "energy_kJ_per_mol": 81.2, "changing_bonds_ang": ["O–H 2.23"]}]}, "starts_in_the_search": 10465, "series": ["SiF₂ in a ring of O and SiH₂, in which what changes is the ring's size", "SiF₂–O in the ring SiF₂O(SiH₂O)₄ with each etchant"], "structures_ang": {"the separate cluster": ["F -0.097 -2.881 -2.501", "Si 0.026 -1.600 -1.564", "F 1.368 -0.873 -2.027", "O 0.161 -2.073 -0.049", "Si 0.680 -1.972 1.514", "O 1.730 -0.728 1.640", "Si 2.090 0.814 1.212", "O 0.857 1.422 0.323", "Si -0.479 2.358 0.187", "O -1.751 1.401 -0.208", "Si -2.408 0.358 -1.279", "O -1.222 -0.645 -1.842", "H 1.383 -3.221 1.849", "H -0.504 -1.734 2.358", "H 3.304 0.798 0.377", "H 2.263 1.610 2.443", "H -0.253 3.339 -0.892", "H -0.782 2.997 1.482", "H -3.423 -0.448 -0.580", "H -2.944 1.081 -2.444"], "the reactants' complex": ["F 3.806 -0.276 -0.876", "Si 2.446 -0.159 -0.048", "F 2.765 0.925 1.081", "O 2.135 -1.571 0.608", "Si 1.225 -2.771 1.275", "O -0.308 -2.678 0.736", "Si -1.824 -2.137 0.493", "O -1.876 -1.287 -0.924", "Si -1.408 -1.440 -2.504", "O -0.485 -0.148 -2.889", "Si 0.679 0.904 -2.439", "O 1.294 0.405 -0.993", "O 1.273 3.589 0.522", "O 0.190 0.083 2.476", "O -2.385 1.485 -0.490", "O -0.742 2.197 1.338", "H 1.799 -4.043 0.803", "H 1.274 -2.648 2.741", "H -2.238 -1.208 1.558", "H -2.715 -3.307 0.386", "H -0.630 -2.686 -2.654", "H -2.607 -1.410 -3.359", "H 1.755 0.889 -3.447", "H 0.095 2.241 -2.248", "H 1.269 3.793 -0.428", "H 2.077 3.062 0.662", "H 0.039 2.733 0.958", "H -0.468 -0.288 3.085", "H 0.954 0.296 3.035", "H -2.335 0.515 -0.612", "H -3.300 1.666 -0.222", "H -1.384 1.914 0.588", "H -0.370 1.359 1.788"], "saddle 1": ["F -0.194 -3.297 1.374", "Si -0.161 -1.794 0.839", "F -0.181 -1.038 2.287", "O -1.483 -1.229 0.138", "Si -2.679 -0.115 -0.025", "O -2.329 1.213 0.855", "Si -1.543 2.082 1.988", "O 0.066 2.097 1.600", "Si 1.544 1.933 2.323", "O 2.415 0.826 1.495", "Si 2.671 -0.707 1.005", "O 1.282 -1.278 0.271", "O -0.915 -1.351 -3.312", "O 0.192 2.215 -1.266", "O 0.952 0.000 -2.165", "O -0.147 -3.047 -1.173", "H -3.934 -0.710 0.468", "H -2.753 0.261 -1.448", "H -1.707 1.478 3.324", "H -2.052 3.463 1.927", "H 2.257 3.218 2.223", "H 1.346 1.494 3.718", "H 3.712 -0.705 -0.034", "H 2.982 -1.573 2.157", "H 0.195 -0.451 -2.679", "H -0.759 -1.612 -4.235", "H -1.803 -0.957 -3.294", "H 0.785 2.937 -1.530", "H 0.206 2.206 -0.286", "H 0.631 0.934 -1.801", "H 1.123 -0.567 -1.372", "H 0.722 -3.400 -1.419", "H -0.442 -2.524 -1.949"], "intermediate 1": ["F 0.511 -3.239 1.139", "Si 0.169 -1.821 0.441", "F 0.200 -1.024 1.914", "O -1.345 -1.372 0.044", "Si -2.534 -0.328 0.459", "O -1.874 1.127 0.885", "Si -1.408 1.889 2.280", "O 0.183 2.230 2.190", "Si 1.742 1.857 2.514", "O 2.422 1.113 1.222", "Si 2.795 -0.306 0.508", "O 1.447 -0.975 -0.198", "O -0.998 -1.536 -3.246", "O -0.625 2.262 -1.430", "O 0.624 0.341 -2.444", "O 0.095 -2.860 -1.186", "H -3.297 -0.865 1.602", "H -3.365 -0.106 -0.736", "H -1.692 1.001 3.425", "H -2.139 3.166 2.357", "H 2.468 3.123 2.724", "H 1.809 0.970 3.694", "H 3.735 -0.031 -0.590", "H 3.322 -1.257 1.506", "H -0.043 -0.295 -2.862", "H -0.890 -1.896 -4.142", "H -1.949 -1.362 -3.140", "H -0.014 2.960 -1.142", "H -1.067 1.947 -0.614", "H 0.100 1.157 -2.027", "H 1.019 -0.161 -1.682", "H 0.919 -3.284 -1.482", "H -0.323 -2.426 -1.983"], "saddle 2": ["F -1.607 -1.319 -2.500", "Si -1.157 -0.830 -1.023", "F -2.731 -0.478 -0.594", "O -0.931 -1.908 0.189", "Si -1.568 -2.333 1.644", "O -1.565 -1.030 2.636", "Si -0.879 0.392 3.067", "O 0.524 0.609 2.253", "Si 2.028 0.121 1.841", "O 1.931 -1.182 0.854", "Si 1.754 -1.878 -0.608", "O 0.576 -1.076 -1.504", "O 1.315 2.124 -1.582", "O -0.790 0.834 -0.835", "O 1.275 0.181 -3.448", "O -2.382 2.618 -0.141", "H -0.691 -3.382 2.194", "H -2.960 -2.795 1.493", "H -1.787 1.495 2.696", "H -0.615 0.357 4.519", "H 2.680 1.236 1.125", "H 2.772 -0.287 3.048", "H 2.981 -1.692 -1.406", "H 1.407 -3.295 -0.439", "H 1.098 3.060 -1.731", "H -3.229 2.582 -0.616", "H 2.075 2.125 -0.977", "H 0.085 1.297 -1.085", "H 0.930 -0.528 -2.477", "H 2.101 -0.143 -3.847", "H 1.481 1.041 -3.005", "H -1.507 1.551 -0.539", "H -2.612 2.534 0.800"], "intermediate 2": ["F 1.562 -0.359 2.827", "Si 0.552 -0.550 1.581", "F -0.707 -1.009 2.565", "O 0.554 -1.924 0.695", "Si -0.418 -3.203 0.340", "O -1.834 -2.650 -0.267", "Si -2.635 -1.487 -1.095", "O -1.566 -0.442 -1.763", "Si -0.279 -0.135 -2.722", "O 1.082 -0.703 -2.009", "Si 2.359 -0.625 -1.008", "O 1.894 0.061 0.471", "O -2.629 1.408 1.886", "O -0.348 0.819 1.106", "O 0.402 2.884 -0.206", "O 2.765 2.297 1.048", "H -0.709 -3.989 1.552", "H 0.292 -3.993 -0.682", "H -3.430 -2.136 -2.156", "H -3.480 -0.724 -0.157", "H -0.176 1.330 -2.879", "H -0.432 -0.834 -4.012", "H 2.910 -1.967 -0.791", "H 3.359 0.329 -1.521", "H -3.286 0.761 1.579", "H 2.343 1.009 0.728", "H -2.711 1.418 2.855", "H -0.023 1.603 0.527", "H -1.322 1.025 1.475", "H 0.414 2.809 -1.175", "H -0.189 3.630 -0.009", "H 3.611 2.523 0.628", "H 2.074 2.825 0.586"], "saddle 3": ["F 1.083 2.594 -1.229", "Si 0.358 1.850 0.072", "F 0.011 3.263 0.781", "O 1.689 1.026 0.552", "Si 2.994 0.238 -0.058", "O 2.471 -0.986 -1.015", "Si 1.314 -2.007 -1.547", "O 0.242 -2.311 -0.312", "Si 0.385 -2.727 1.288", "O 0.644 -1.361 2.149", "Si 0.162 0.075 2.748", "O -0.524 1.023 1.530", "O -2.988 1.498 1.719", "O -0.814 1.143 -0.891", "O -0.780 1.269 -3.467", "O -2.110 -0.848 -0.487", "H 3.734 -0.319 1.088", "H 3.822 1.142 -0.877", "H 0.533 -1.386 -2.631", "H 1.961 -3.268 -1.950", "H -0.890 -3.348 1.687", "H 1.554 -3.607 1.462", "H -0.941 -0.123 3.705", "H 1.315 0.773 3.327", "H -1.545 1.235 1.611", "H -3.181 2.448 1.783", "H -0.187 0.568 -3.785", "H -1.515 0.147 -0.658", "H -0.759 1.265 -1.900", "H -3.441 1.197 0.913", "H -0.422 2.089 -3.844", "H -1.433 -1.564 -0.551", "H -2.744 -0.987 -1.213"], "intermediate 3": ["F 0.401 1.678 3.053", "Si -0.083 1.635 1.508", "F -0.560 3.233 1.523", "O -1.563 1.016 1.190", "Si -3.038 1.309 0.539", "O -2.923 1.216 -1.095", "Si -2.030 0.918 -2.429", "O -1.055 -0.401 -2.147", "Si -1.306 -1.922 -1.524", "O -1.172 -1.831 0.099", "Si -0.449 -1.582 1.532", "O 0.508 -0.188 1.493", "O 1.557 0.341 -1.692", "O 1.070 1.874 0.331", "O 3.034 -0.630 1.734", "O 2.749 -1.664 -0.804", "H -3.942 0.246 1.012", "H -3.516 2.657 0.896", "H -1.119 2.040 -2.713", "H -2.950 0.618 -3.540", "H -0.256 -2.794 -2.076", "H -2.674 -2.358 -1.856", "H 0.518 -2.660 1.803", "H -1.468 -1.439 2.578", "H 0.653 0.057 -1.984", "H 1.406 0.943 -0.887", "H 3.003 -1.403 0.112", "H 2.078 -0.518 -1.353", "H 1.179 2.798 0.052", "H 3.582 0.171 1.787", "H 3.274 -1.166 2.509", "H 1.512 -0.330 1.616", "H 3.578 -1.862 -1.269"], "saddle 4": ["F 0.833 3.623 1.093", "Si 0.122 2.158 1.127", "F -0.774 2.372 2.433", "O -0.684 2.135 -0.264", "Si -0.960 2.691 -1.786", "O -0.017 1.855 -2.830", "Si 1.046 0.643 -3.093", "O 0.561 -0.696 -2.232", "Si -0.865 -1.550 -2.134", "O -1.847 -0.795 -1.073", "Si -2.222 -0.392 0.470", "O -0.860 0.075 1.288", "O 1.449 1.208 1.307", "O -0.083 -1.426 3.352", "O 1.041 -2.899 1.350", "O 2.026 -1.023 0.054", "H -2.375 2.434 -2.100", "H -0.604 4.120 -1.869", "H 2.381 0.995 -2.578", "H 1.037 0.331 -4.532", "H -1.514 -1.540 -3.457", "H -0.517 -2.899 -1.656", "H -3.179 0.724 0.410", "H -2.772 -1.573 1.168", "H 1.793 -0.180 0.556", "H 2.290 1.680 1.440", "H 0.654 -2.481 2.159", "H -0.578 -0.455 2.084", "H -0.802 -1.788 3.896", "H 1.710 -3.528 1.663", "H 0.530 -1.006 3.977", "H 1.621 -1.848 0.599", "H 1.559 -0.963 -0.820"], "the products' complex": ["F -1.904 1.917 0.980", "Si -1.996 1.540 -0.568", "F -3.117 2.514 -1.149", "O -2.449 0.019 -0.739", "Si -3.145 -1.348 -0.122", "O -2.613 -1.551 1.409", "Si -1.456 -1.301 2.538", "O -0.017 -0.988 1.778", "Si 1.036 -1.816 0.805", "O 0.393 -1.944 -0.692", "Si 0.451 -1.557 -2.285", "O 0.827 0.048 -2.459", "O -0.586 1.872 -1.264", "O 1.213 1.524 2.366", "O 3.145 0.911 -1.328", "O 1.631 2.508 0.083", "H -4.606 -1.165 -0.091", "H -2.724 -2.474 -0.968", "H -1.778 -0.113 3.345", "H -1.330 -2.530 3.343", "H 1.219 -3.173 1.354", "H 2.282 -1.031 0.765", "H 1.485 -2.385 -2.937", "H -0.887 -1.735 -2.868", "H 0.767 2.409 -0.409", "H -0.098 1.171 -1.804", "H 2.289 1.914 -0.409", "H 0.622 2.095 2.883", "H 0.723 0.684 2.241", "H 3.845 1.323 -1.862", "H 1.727 0.343 -2.161", "H 3.579 0.210 -0.813", "H 1.471 2.109 1.039"], "saddle 5": ["F 2.383 1.109 -0.167", "Si 0.890 1.100 -0.951", "F 1.599 1.448 -2.375", "O 0.572 -0.461 -0.540", "Si 1.317 -1.878 -0.212", "O 2.071 -1.844 1.239", "Si 2.450 -1.058 2.622", "O 1.145 -0.260 3.196", "Si -0.103 0.789 3.149", "O 0.399 2.243 2.590", "Si 0.599 3.210 1.280", "O 0.284 2.356 -0.081", "O -2.435 -2.257 -1.623", "O -0.734 1.027 -1.893", "O -1.064 -0.991 -3.398", "O -2.608 0.215 -0.583", "H 0.269 -2.917 -0.170", "H 2.328 -2.165 -1.250", "H 2.838 -2.073 3.620", "H 3.540 -0.095 2.371", "H -1.148 0.253 2.251", "H -0.596 0.974 4.526", "H 1.983 3.723 1.289", "H -0.385 4.308 1.343", "H -1.940 -2.909 -1.096", "H -3.241 -2.711 -1.922", "H -0.859 -0.126 -2.858", "H -1.720 0.661 -1.170", "H -0.975 1.857 -2.338", "H -0.221 -1.427 -3.623", "H -1.582 -1.599 -2.756", "H -2.641 -0.749 -0.843", "H -2.416 0.247 0.372"], "intermediate 4": ["F 0.631 0.839 3.468", "Si -0.060 1.060 2.003", "F -0.710 2.534 2.537", "O -1.549 0.393 1.749", "Si -3.099 0.667 1.328", "O -3.183 0.962 -0.287", "Si -2.480 1.097 -1.749", "O -1.245 -0.014 -1.878", "Si -1.132 -1.665 -1.689", "O -0.925 -2.002 -0.110", "Si 0.021 -1.930 1.230", "O 0.715 -0.445 1.426", "O 3.091 -0.668 -1.581", "O 0.801 1.877 0.802", "O 3.146 -0.310 0.998", "O 1.194 1.135 -1.570", "H -3.863 -0.561 1.617", "H -3.655 1.840 2.030", "H -1.848 2.418 -1.909", "H -3.493 0.811 -2.780", "H 0.044 -2.092 -2.469", "H -2.393 -2.281 -2.139", "H 1.151 -2.865 1.046", "H -0.809 -2.302 2.387", "H 2.793 -1.555 -1.847", "H 3.876 -0.473 -2.122", "H 1.090 1.424 -0.574", "H 1.919 0.432 -1.634", "H 0.683 2.840 0.812", "H 3.248 -0.499 0.009", "H 3.619 -1.004 1.492", "H 2.092 -0.375 1.219", "H 0.328 0.712 -1.815"], "saddle 6": ["F 0.665 0.873 3.445", "Si -0.048 1.104 1.998", "F -0.713 2.559 2.534", "O -1.511 0.394 1.742", "Si -3.071 0.644 1.332", "O -3.165 0.971 -0.275", "Si -2.481 1.102 -1.748", "O -1.252 -0.015 -1.889", "Si -1.139 -1.664 -1.695", "O -0.901 -1.986 -0.115", "Si 0.044 -1.925 1.220", "O 0.750 -0.429 1.412", "O 3.054 -0.703 -1.593", "O 0.806 1.901 0.790", "O 3.131 -0.290 1.039", "O 1.204 1.117 -1.584", "H -3.803 -0.608 1.601", "H -3.646 1.790 2.063", "H -1.846 2.420 -1.916", "H -3.510 0.818 -2.764", "H 0.021 -2.101 -2.491", "H -2.410 -2.282 -2.111", "H 1.180 -2.851 1.039", "H -0.778 -2.274 2.388", "H 2.732 -1.587 -1.839", "H 3.818 -0.528 -2.168", "H 1.101 1.422 -0.600", "H 1.919 0.395 -1.634", "H 0.696 2.865 0.786", "H 3.256 -0.496 0.070", "H 3.606 -0.971 1.544", "H 1.961 -0.369 1.248", "H 0.331 0.708 -1.828"]}, "run_times": ["search by a learned potential (OrbMol-v2) plus a model of solvation (33 atoms): 1,083 s on 32 vCPUs (AMD EPYC).", "convergence of saddles, with the descents to their ends, by B3LYP-D4 in C-PCM water, in PySCF, 8 runs (33 atoms): 646 to 5,206 s each on 16 vCPUs (AMD EPYC, Intel Xeon).", "relaxation of the lowest candidates by B3LYP-D4 in C-PCM water, in PySCF, 7 runs (23 to 33 atoms): 411 to 1,000 s each on 16 vCPUs (AMD EPYC, Intel Xeon).", "vibrations by B3LYP-D4 in C-PCM water, in PySCF, 13 runs (23 to 33 atoms): 601 to 2,167 s each on 32 vCPUs (AMD EPYC, Intel Xeon).", "def2-TZVPD single points in PySCF, in four functionals in SMD water, and in ωB97M-V also in C-PCM and a vacuum, 14 runs (23 to 33 atoms): 373 to 1,740 s each on 8 vCPUs (AMD EPYC, Intel Xeon).", "search by a learned potential (OrbMol-v2) plus a model of solvation, 3 runs (13 to 23 atoms): 212 to 367 s each on 16 vCPUs (AMD EPYC).", "relaxation of the lowest candidates by B3LYP-D4 in C-PCM water, in PySCF (20 atoms): 521 s on 8 vCPUs (AMD EPYC).", "vibrations by B3LYP-D4 in C-PCM water, in PySCF (20 atoms): 702 s on 16 vCPUs (AMD EPYC).", "relaxation of the lowest candidates by B3LYP-D4 in C-PCM water, in PySCF, 2 runs (3 to 13 atoms): 17 to 107 s each on 4 vCPUs (AMD EPYC).", "vibrations by B3LYP-D4 in C-PCM water, in PySCF, 2 runs (3 to 13 atoms): 7 to 149 s each on 4 vCPUs (AMD EPYC, Intel Xeon).", "search by a learned potential (OrbMol-v2) plus a model of solvation (3 atoms): 10 s on 4 vCPUs (AMD EPYC).", "def2-TZVPD single points in PySCF, in four functionals in SMD water, and in ωB97M-V also in C-PCM and a vacuum, 3 runs (3 to 20 atoms): 18 to 683 s each on 4 vCPUs (AMD EPYC)."]}